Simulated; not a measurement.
{"formula": "Sr3Mg2In9", "space_group": "Immm", "property": "electric field gradients and quadrupole couplings", "method": {"name": "r²SCAN", "program": "dft", "known_error": "In our tests on 74 crystals, 83 quadrupole couplings of various elements lay typically 10% from the measured ones, and within 25% four times in five, though small ones can be far off."}, "notes": ["The gradients are for atoms at rest. Vzz is the tensor's principal value of largest size. A coupling is the size of eQVzz/h, for the isotope's tabulated quadrupole moment Q (Stone, IAEA, INDC(NDS)-0833, 2021). A site's number counts its element's sites in the structure's order.", "Spin–orbit coupling is left out, which can move the gradients at and beside In. In our tests it moved some heavy elements' by next to nothing, and Bi's in Bi₂Se₃ by over half."], "caution": "Some of these results are doubtful; see the notes after them.", "values": {"sites": {"Sr1": {"Vzz_1e21_V_per_m2": 1.28, "asymmetry": 0.21, "isotope": "87Sr", "quadrupole_coupling_size_MHz": 9.44, "highest_NQR_line_MHz": 1.57}, "Sr2": {"Vzz_1e21_V_per_m2": -1.62, "asymmetry": 0.13, "isotope": "87Sr", "quadrupole_coupling_size_MHz": 12.0, "highest_NQR_line_MHz": 1.99}, "Mg": {"Vzz_1e21_V_per_m2": 0.3, "asymmetry": 0.47, "isotope": "25Mg", "quadrupole_coupling_size_MHz": 1.46, "highest_NQR_line_MHz": 0.422}, "In1": {"Vzz_1e21_V_per_m2": -4.64, "asymmetry": 0.35, "Vzz_axis": "along a", "isotope": "115In", "quadrupole_coupling_size_MHz": 86.6, "highest_NQR_line_MHz": 14.3}, "In2": {"Vzz_1e21_V_per_m2": 7.67, "asymmetry": 0.35, "Vzz_axis": "at 78° to its shortest bond (to In)", "isotope": "115In", "quadrupole_coupling_size_MHz": 143, "highest_NQR_line_MHz": 23.6}, "In3": {"Vzz_1e21_V_per_m2": -2.57, "asymmetry": 0.89, "Vzz_axis": "along a", "isotope": "115In", "quadrupole_coupling_size_MHz": 48.0, "highest_NQR_line_MHz": 7.46}}}, "structure": {"cell": {"a": 4.852, "b": 10.957, "c": 14.512}, "sites": [["Sr", "2a", 0, 0, 0], ["Sr", "4i", 0, 0, 0.2996], ["Mg", "4h", 0, 0.1879, 0.5], ["In", "2d", 0.5, 0, 0.5], ["In", "8l", 0, 0.2845, 0.1443], ["In", "8l", 0, 0.3667, 0.3448]], "relaxed_in": "r²SCAN", "starting_structure": "a calculated one from the Alexandria database"}, "ground_state": {"method": "r²SCAN", "program": "dft", "energy_above_hull_meV_per_atom": 13, "magnetic_order": "none"}, "notes_on_the_results": {"notes": ["At In3, a coarser mesh of k-points changes the gradient by 8%.", "By Löwdin's projections, In1's p orbital along the axis of Vzz holds 1.03 electrons, and the two across it 0.75 each on average; In2's p orbital along the axis of Vzz holds 0.66 electrons, and the two across it 0.77 each on average; In3's p orbital along the axis of Vzz holds 0.77 electrons, and the two across it 0.77 each on average. These counts move charge from anions to cations, so they compare only between sites with like neighbours, and to about 0.03 electron. In our tests such counts followed large changes of a gradient, but not always those of about 10%.", "At Sr1, Sr2 and Mg, a coarser mesh of k-points may change the gradient by up to a quarter, or by 0.04 × 10²¹ V/m² where it is small.", "Where the asymmetry is near 1, Vzz's sign and axis say little."]}, "run_times": {"this_property": ["r²SCAN single point with electric field gradients, 2 runs (14 atoms): 13 s (288 k-points) and 20 s (640 k-points) on 16 vCPUs (AMD EPYC).", "r²SCAN single point (14 atoms, 288 k-points): 18 s on 16 vCPUs (AMD EPYC).", "Together these used 14 vCPU-minutes."]}}